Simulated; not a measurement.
{"formula": "KTlTcBr6", "space_group": "P-31c", "property": "relaxed structure and formation energy", "method": {"name": "r²SCAN+rVV10", "program": "our DFT code"}, "notes": ["The values with spin–orbit coupling rest on a further run, with no atom moved and the spins started along c. All the others leave it out. In our tests on six compounds, our DFT code and VASP differed by 0.01 eV per atom on average in the coupling's effect on the formation energy.", "The hull is built from a list of measured and predicted phases of these elements, in the same method. Most of those were relaxed by a learned potential and then loosely by DFT, which in a few left the potential's cell as it was.", "In our tests the cohesive energies of 22 transition metals missed by 0.4 eV per atom on average, and a compound carries its elements' errors in proportion.", "Without spin–orbit coupling, which lowers free atoms of Tl, Pb, Bi and Po, the cohesive energy is too high.", "The density takes Tc's mass number as 98.", "The formation energy is relative to bcc K, hcp Tl, hcp Tc and solid Br₂.", "Our list of phases has no other structure of this formula, so none was compared.", "Technetium has no stable isotope, so this crystal is radioactive.", "Without a U, the gap in r²SCAN+rVV10 of a compound with moments on an open d shell can be several times too narrow.", "r²SCAN+rVV10 can choose the wrong magnetic order, or give one to a crystal that really has none."], "values": {"formation_energy_eV_per_atom": -0.954, "energy_above_hull_meV_per_atom": 90, "cohesive_energy_eV_per_atom": 3.04, "band_gap_eV": 1.56, "gap_is_direct": false, "least_direct_gap_eV": 1.59, "density_g_per_cm3": 4.4, "volume_Å3_per_atom": 34.41, "magnetic_order": "antiferromagnetic", "kind_of_order_is_decided_in_this_method": true, "net_moment_μB_per_formula_unit": 0.0, "formation_energy_with_spin_orbit_eV_per_atom": -0.932, "band_gap_with_spin_orbit_eV": 1.51, "dimensions_of_bonding": 3, "is_polar": false, "nearest_neighbours_Å": {"Tc–Br": 2.52, "K–Br": 3.24, "Tl–Br": 3.26}, "neighbours": {"K": "6 Br at 3.24 Å", "Tl": "6 Br at 3.26 Å [TlBr₆ octahedron, angles 80 to 100°]", "Tc": "6 Br at 2.52 Å [TcBr₆ octahedron]", "Br": "1 Tc at 2.52 Å, 1 K at 3.24 Å and 1 Tl at 3.26 Å"}, "lowest_mixture_of_other_formulas": [{"formula": "K2TcBr6", "space_group": "P2_1/c", "share_of_atoms": 0.5, "formation_energy_eV_per_atom": -1.272, "structure_is_by_analogy": true}, {"formula": "Tl2TcBr6", "space_group": "Fm-3m", "share_of_atoms": 0.5, "formation_energy_eV_per_atom": -0.815, "structure_is_from": "OQMD"}], "energy_above_that_mixture_meV_per_atom": 90}, "structure": {"cell": {"a": 7.76, "c": 11.879}, "sites": [["K", "2c", "1/3", "2/3", 0.25], ["Tl", "2b", 0, 0, 0], ["Tc", "2d", "2/3", "1/3", 0.25], ["Br", "12i", 0.0692, 0.4019, 0.6266]], "relaxed_in": "r²SCAN+rVV10", "before_relaxation": {"source": "a calculated one from the Alexandria database", "space_group": "P-31c", "cell": {"a": 7.885, "c": 12.47}, "sites": [["K", "2c", "1/3", "2/3", 0.25], ["Tl", "2b", 0, 0, 0], ["Tc", "2d", "2/3", "1/3", 0.25], ["Br", "12i", 0.0713, 0.4051, 0.6311]]}}, "notes_on_the_results": {"notes": ["DFT reaches this structure both by itself and after a learned potential has taken the relaxation's first steps. No distortion of lower symmetry was looked for, except any that an order of spins or orbitals brings, so the crystal may be unstable against one.", "Through its 6 Br, Tl shares corners with 6 Tc. Through its 6 Br, Tc shares corners with 6 Tl. That count leaves out K.", "The band gap is indirect, from Γ to a point near k = (0, 0, 0.36). At their nearest, the two edges' k-points lie 0.19 Å⁻¹ apart. The least direct gap lies at Γ. Here k is in the reciprocal axes of the conventional cell."], "on_the_method": {"known_error": "On compounds with a large volume per atom in our tests, it missed measured formation enthalpies by 0.06 eV per atom and volumes by 1.7% on average. Its competing phases and elements may have used any of our builds. Put on one zero, their energies agreed within 0.13 meV per atom in nine of ten, but about one magnetic run in fifty ended in another state."}}, "run_times": {"relaxation_and_ground_state": ["The learned potential PET-MAD, first guess at the structure, which DFT may not use (18 atoms): 9 s on 4 vCPUs (Intel Xeon).", "Our DFT code, r²SCAN+rVV10 single point, 5 runs (18 atoms, 18 k-points): from 12 s (light settings) to 47 s (spin-polarised) on 4 vCPUs (Intel Xeon), summing to 2.3 min.", "Our DFT code, r²SCAN+rVV10 single point, 4 runs (spin-polarised, light settings): from 5 s (18 atoms, 32 k-points) to 49 s (36 atoms, 16 k-points) on 16 vCPUs (Intel Xeon), summing to 97 s.", "Our DFT code, r²SCAN+rVV10 relaxation, 4 runs (18 atoms, spin-polarised): from 16 s (12 k-points, 4 steps) to 41 s (81 k-points, 3 steps) on 16 vCPUs (Intel Xeon), summing to 1.9 min.", "Our DFT code, r²SCAN+rVV10 single point with band energies, 4 runs (18 atoms, spin-polarised): from 21 s (12 k-points, bands at 11 k-points) to 55 s (81 k-points, bands at 33 k-points) on 16 vCPUs (Intel Xeon), summing to 2.8 min.", "Our DFT code, r²SCAN+rVV10+SOC single point with band energies (18 atoms, 12 k-points, bands at 11 k-points): 33 s on 16 vCPUs (Intel Xeon).", "Together these used 2.0 vCPU-hours."]}}